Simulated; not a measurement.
{"formula": "Nb2IrZn", "space_group": "Pmmm", "property": "orbital make-up of the electronic states", "method": {"name": "r²SCAN, with Löwdin's projections of the states", "program": "our DFT code", "known_error": "In our tests on 61 crystals, our DFT code and VASP agreed within 0.05 eV on a centre and 1 point on a share nine times in ten, but another choice of orbitals often changes a share by 10 to 60% of itself, and typically moves a centre by 0.1 eV, or by 0.3 for an early metal's d and 0.7 for a metal's p."}, "notes": ["Our DFT code projects the states on free atoms' orbitals, made orthogonal by Löwdin's method, and our own script averages over energy, so counts and shares are approximate.", "A shell's centre is the mean energy of the middle 80% of its filled states, over all its element's atoms, and its marks are the means around their 10% and 90% points. Its count includes its share of the bonds, so a formally empty shell has one too.", "In our tests against measurement (in arXiv:1505.05245 and arXiv:2007.11150), r²SCAN put the d states of Zn and Cd 1.6 to 3.2 eV too high.", "Energies are from the Fermi level, and states are counted down to −12 eV, or −17 for Nb 4d and Zn 3d. A shell may have gaps between its marks, so its centre is a mean and needn't be a level. Weight in a distant band can pull a mark far out, and the centre too.", "Densities of states are of both spins, and are converged to about 5%, except beside narrow peaks and in dips. Those at the Fermi level are averaged over about 0.1 eV, so beside a steep edge they take in its tail.", "The rest of the states lies in shells that aren't named, such as most elements' outer s, or in no orbital, as between the atoms. Most metals' empty p shells aren't projected on, so their neighbours' counts and shares take in part of that weight.", "These states are calculated without spin–orbit coupling, which would split Ir 5d."], "structure": {"cell": {"a": 2.85, "b": 4.021, "c": 5.514}, "sites": [["Nb", "2q", 0, 0, 0.2442], ["Ir", "1f", 0.5, 0.5, 0], ["Zn", "1h", 0.5, 0.5, 0.5]], "relaxed_in": "r²SCAN", "starting_structure": "a calculated one from the Alexandria database"}, "values": {"filled_shells": {"Nb 4d": {"electrons_per_atom": 4.4, "centre_eV": -2.36, "lower_mark_eV": -5.3, "upper_mark_eV": -0.5}, "Ir 5d": {"electrons_per_atom": 7.9, "centre_eV": -3.27, "lower_mark_eV": -5.0, "upper_mark_eV": -1.2}, "Zn 3d": {"electrons_per_atom": 9.9, "centre_eV": -7.34, "lower_mark_eV": -7.6, "upper_mark_eV": -6.9}}, "states_at_the_fermi_level_per_eV_per_atom": 0.55, "mean_states_per_eV_per_atom_in_ranges_from_the_fermi_level": {"−1.5 to 0 eV": 0.85, "−0.3 to 0 eV": 0.58, "0 to 0.3 eV": 0.51, "0 to 1.5 eV": 0.61}, "shares_at_the_fermi_level_percent": {"Nb 4d": 68, "Ir 5d": 16, "Zn 3d": 1, "the rest": 15}, "states_at_the_fermi_level_per_eV_per_atom_of_its_element": {"Nb 4d": 0.75, "Ir 5d": 0.35, "Zn 3d": 0.02}}, "ground_state": {"method": "r²SCAN", "program": "our DFT code", "energy_above_hull_meV_per_atom": 73, "magnetic_order": "none"}, "notes_on_the_results": {"notes": ["Within 1.5 eV of the Fermi level the density of states, per eV and atom and averaged over about 0.1 eV, is highest (1.01) at −1.00 eV. Within 1.5 eV of the Fermi level it is lowest (0.48) at +0.25 eV."]}, "run_times": {"this_property": ["Our DFT code, r²SCAN single point with density of states (4 atoms, 756 k-points, 4,416-point k-mesh for the density of states): 67 s on 4 vCPUs (Intel Xeon)."]}}